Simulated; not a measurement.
{"formula": "TaO2I", "space_group": "Cmcm", "property": "lattice thermal conductivity", "of": {"temperature_K": 600}, "method": {"name": "the phonons' Boltzmann equation with three-phonon, four-phonon and isotope scattering, and wave-like tunnelling between branches, on forces from r²SCAN+rVV10", "program": "The DFT code, phono3py 4.13 and FourPhonon 1.3, with our own scripts for the force constants", "known_error": "In our test of r²SCAN+rVV10 near 300 K on 14 crystals of layers or chains, and none of molecules, it was typically a factor of 1.4 from the measured value, and mostly too high."}, "notes": ["The crystal is taken as perfectly ordered, and any mixing of its elements on one kind of site, as in a solid solution, would usually lower the conductivity, and greatly if their masses differ widely.", "The conductivity is a mean over directions, for the perfect lattice as it is at 0 K, whether or not that survives to this temperature.", "The force constants were fitted to the forces in 140 randomly displaced supercells, with Born charges found by perturbation theory with r²SCAN.", "Across weak bonds the value is the least sure: in three layered crystals, other random supercells moved it by 11 to 24%, and the ratio of the best direction to the worst by up to 37%.", "The strongest bonds set the cubic forces' share, which says little of a loosely held atom.", "The carriers' medians are weighted by the heat that each mode carries, and that of the free path needn't be the product of the other two. These medians follow whichever modes still carry the heat, so more scattering can raise them.", "The carriers' speed along a direction is only its part that way, and the figures that name no direction are of the mean.", "Branches are counted from the lowest at each wavevector.", "The phonons' mesh has 1,350 wavevectors, and a listed mode's share of the heat is that of all its equivalent wavevectors together. The modes nearest Γ also stand for the longer waves that the mesh misses, so their shares, and those of the lowest frequencies, depend on the mesh. The four-phonon rates are sampled at random, so the lifetime and share of a mode that is scattered mostly that way can be far off.", "Tunnelling between branches is in the conductivity, and is left out of the shares of the heat and of the medians.", "Wavevectors q are in the reciprocal axes of the conventional cell. After ≡ comes the shortest equivalent one.", "The values leave out spin–orbit coupling."], "caution": "Some of these results are doubtful; see the notes after them.", "structure": {"cell": {"a": 3.841, "b": 20.999, "c": 3.777}, "sites": [["Ta", "4c", 0, 0.0662, 0.25], ["O", "4c", 0, 0.5731, 0.25], ["O", "4c", 0, 0.9685, 0.25], ["I", "4c", 0, 0.8257, 0.25]], "relaxed_in": "r²SCAN+rVV10", "starting_structure": "a calculated one from the Alexandria database"}, "values": {"conductivity_W_per_m_K": 5.9, "conductivity_by_axis_W_per_m_K": {"a": 9.6, "b": 0.74, "c": 7.3}, "isotopically_pure_conductivity_W_per_m_K": 5.9, "conductivity_in_100_nm_grains_W_per_m_K": 4.7, "conductivity_by_axis_within_one_100_nm_grain_W_per_m_K": {"a": 8.3, "b": 0.43, "c": 5.4}, "frequency_below_which_heat_is_carried_in_100_nm_grains_cm-1": {"50%": 81, "90%": 377}, "percent_of_heat_by_the_lowest_three_branches_in_100_nm_grains": 43, "lattice_thermal_diffusivity_mm2_per_s": 2.9, "isochoric_heat_capacity_MJ_per_m3_K": 2.04, "heat_carriers": {"median_free_path_nm": 16, "median_speed_km_per_s": 3.1, "median_lifetime_ps": 3.7, "percent_of_heat_capacity_that_carries_half_the_heat": 3.2}, "heat_carriers_along_the_best_direction": {"median_speed_km_per_s": 4.5, "median_lifetime_ps": 2.8, "percent_of_heat_capacity_that_carries_half_the_heat": 2.3}, "heat_carriers_along_the_worst_direction": {"median_speed_km_per_s": 1.4, "median_lifetime_ps": 54, "percent_of_heat_capacity_that_carries_half_the_heat": 0.05}, "frequency_below_which_heat_is_carried_cm-1": {"50%": 76, "90%": 313}, "percent_of_heat_by_frequency_cm-1": {"0 to 100": 69, "100 to 200": 13, "200 to 300": 7, "300 to 400": 3, "400 to 500": 0, "500 to 600": 2, "600 to 700": 2, "over 700": 3}, "percent_of_heat_by_branch": {"1": 13, "2": 23, "3": 15, "4": 7, "5": 6, "6": 3, "7 to 24": 32}, "modes_that_carry_the_most_heat": [{"branch": 2, "at": "q = (0, 0, 1/15)", "equivalent_wavevectors": 2, "frequency_cm-1": 14, "speed_km_per_s": 2.3, "lifetime_ps": 210, "percent_of_heat": 1.7}, {"branch": 3, "at": "q = (0, 1/3, 1/15)", "equivalent_wavevectors": 4, "frequency_cm-1": 33, "speed_km_per_s": 5.0, "lifetime_ps": 26, "percent_of_heat": 1.6}, {"branch": 3, "at": "q = (0, 0, 1/15)", "equivalent_wavevectors": 2, "frequency_cm-1": 32, "speed_km_per_s": 5.2, "lifetime_ps": 34, "percent_of_heat": 1.4}, {"branch": 1, "at": "q = (0, 1/3, 1/15)", "equivalent_wavevectors": 4, "frequency_cm-1": 15, "speed_km_per_s": 2.1, "lifetime_ps": 120, "percent_of_heat": 1.3}, {"branch": 2, "at": "q = (1/15, 0, 0)", "equivalent_wavevectors": 2, "frequency_cm-1": 13, "speed_km_per_s": 2.1, "lifetime_ps": 170, "percent_of_heat": 1.1}, {"branch": 2, "at": "q = (1/15, 1/3, 1/15)", "equivalent_wavevectors": 8, "frequency_cm-1": 34, "speed_km_per_s": 4.0, "lifetime_ps": 13, "percent_of_heat": 0.9}, {"branch": 2, "at": "q = (2/15, 1/3, 1/15)", "equivalent_wavevectors": 8, "frequency_cm-1": 40, "speed_km_per_s": 3.9, "lifetime_ps": 17, "percent_of_heat": 0.9}, {"branch": 3, "at": "q = (0, 1/3, 0)", "equivalent_wavevectors": 2, "frequency_cm-1": 14, "speed_km_per_s": 2.4, "lifetime_ps": 120, "percent_of_heat": 0.9}], "heat_capacity_weighted_anharmonic_linewidth_percent_of_frequency": 3.8, "cubic_forces_at_classical_thermal_displacements_percent_of_harmonic": 20, "four_phonon_percent_of_heat_carrying_phonons_scattering": 18, "tunnelling_percent_of_conductivity": 5}, "ground_state": {"method": "r²SCAN+rVV10", "program": "dft", "energy_above_hull_meV_per_atom": 0, "magnetic_order": "none"}, "notes_on_the_results": {"notes": ["The conductivity would be 29% higher without four-phonon scattering, and 8% lower in the relaxation-time approximation.", "Our own correction for the longest sound waves, which phono3py's mesh samples poorly, gives 6% of the conductivity.", "The grains' walls are taken to scatter every phonon. The conductivity in grains includes 0.28 W/(m K) of tunnelling, which was calculated again with the walls' scattering added to the modes' widths. The values by axis within one grain include tunnelling.", "Tunnelling isn't calculated again for the mean values without four-phonon scattering and with one isotope of each element, but is held at 0.28 W/(m K).", "By the fitted force constants, the lowest optical mode at Γ is 45 cm⁻¹, moving the atoms mostly along a, with 69% of its kinetic energy on Ta and 29% on I; and the lowest mode of the waves that double the cell, at the zone-boundary point q = (1, 0, 0) ≡ (0, 1, 0), is 15 cm⁻¹, moving the atoms mostly along a, with 60% of its kinetic energy on Ta and 30% on I. Under 40 cm⁻¹ the fit can be off by tens of cm⁻¹, and can hide a weak instability. A mode can be low because its atoms are heavy, so these shares needn't show which atom is held most loosely.", "A separate calculation of its harmonic spectrum, by frozen waves, found no imaginary mode at its own wavevectors.", "The remaining notes are on the crystal's structure and ground state.", "At its size, the gap in r²SCAN+rVV10 is typically 20 to 40% too narrow, by our tests, and can be under half the real one."]}, "run_times": {"this_property": ["Drawing of randomly displaced supercells: 2 s on 4 vCPUs (AMD EPYC).", "r²SCAN+rVV10 single point, 114 runs: from 5 s (32 atoms, 12 k-points) to 33 s (40 atoms, 2×2×2 k-mesh) on 16 vCPUs, summing to 25 min.", "r²SCAN+rVV10 single point, 30 runs: from 16 s (24 atoms, 12 k-points) to 34 s (32 atoms, 9 k-points) on 4 vCPUs, summing to 13 min.", "r²SCAN DFPT permittivity and Born charges with their ground state (8 atoms, 128 k-points, further k-points of its own for the field's response): 39 s on 16 vCPUs (Intel Xeon).", "phono3py and FourPhonon, phonon Boltzmann transport with three-phonon scattering and randomly sampled four-phonon processes, after a fit of force constants to given forces (8 atoms, 1,350 three-phonon q-points): 3.9 min on 16 vCPUs (AMD EPYC).", "Together these used 8.9 vCPU-hours."]}}